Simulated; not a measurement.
{"formula": "Na2C2", "space_group": "Immm", "property": "Bader charges", "method": {"name": "r²SCAN, with Bader's analysis of the density", "program": "our DFT code", "known_error": "In our tests on over 100 crystals, our DFT code's and VASP's mean charges of an element differed by 0.01 e in the median, and by about 0.3 e at most, in perchlorates, where our DFT code's match a calculation with all the electrons."}, "notes": ["A Bader charge is not an oxidation state: in a salt it's usually smaller, and in an alloy it also counts how the atoms share the space.", "Our own script averages the atoms' charges, and gives any maximum of the density on a bond between two like atoms of a non-metal or metalloid to those atoms.", "The remaining notes are on the crystal's structure and ground state.", "The gap in r²SCAN is typically 20 to 30% too narrow, by our tests."], "values": {"mean_charges_e": {"Na": 0.85, "C": -0.85}, "mean_basin_volumes_Å3": {"Na": 9.9, "C": 24.9}}, "structure": {"cell": {"a": 4.123, "b": 5.401, "c": 6.321}, "sites": [["Na", "4i", 0, 0, 0.2455], ["C", "4g", 0, 0.384, 0]], "relaxed_in": "r²SCAN", "starting_structure": "a measured one from the Crystallography Open Database"}, "ground_state": {"method": "r²SCAN", "program": "our DFT code", "energy_above_hull_meV_per_atom": 114, "magnetic_order": "none"}, "run_times": {"this_property": ["Our DFT code, r²SCAN single point with Bader charges (4 atoms, 576 k-points): 5 s on 4 vCPUs (AMD EPYC)."]}}